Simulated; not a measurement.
{"fragment": "CH2N", "formula": "CH2N", "face": "Mo(111)", "about": "Part of a network of reactions for the thermal atomic layer deposition of Mo on itself. The slab was cut from the crystal at rev-vdW-DF2's lattice (a = 3.149 Å), and is 9.7 Å thick, with its lowest 50% of atoms held. In rev-vdW-DF2 its surface energy is 8% above that of the lowest face that was tried, (110). In rev-vdW-DF2's tests of this slab with Cl, CO and an adatom, a finer k-mesh than the energies' moved an energy of adsorption by up to 0.03 eV (1.5%), a wider cell (where the site was the same) by 0.010 eV (0.6%), and more held layers by 0.06 eV (3.7%), where the percentages are of those energies' mean size.", "method": "Plane-wave PAW DFT. rev-vdW-DF2 made the structures and vibrations, from starts that learned potentials proposed, and r²SCAN+rVV10, optB88-vdW and RPBE are single points on those structures. optB88-vdW is close kin to rev-vdW-DF2, so their agreement shows little, and RPBE has no dispersion, so it binds large fragments too weakly. A star marks what is adsorbed. Each fragment is alone in its cell on a clean face, where a film that grows is crowded and rough. Energies are electronic, with no zero-point energy unless they say so. The slab is Mo84, with its lowest 42 atoms held, in a cell of 1.20 nm² by 25 Å, with a dipole correction. Its k-mesh is 2×2 shifted for structures and 3×3 shifted for energies, which are extrapolated from a Gaussian smearing of 0.2 eV. Each energy had a search for lower electronic states. rev-vdW-DF2's also tested for a magnet, and the other methods have spin only where it found one. Free molecules and solids were relaxed in rev-vdW-DF2 too, in cells and meshes of their own, and each method has one cutoff for them and the slab. Atoms count as bonded within 1.22 times the sum of their covalent radii plus 0.1 Å, and hollows of different stacking aren't told apart. Wavenumbers are with the slab held still, so by the reduced mass the stretch of a bond to one of its atoms is too low, by up to about half where that atom is much the lighter.", "search": "The learned potential PET-MAD relaxed 40 starts, which were made by docking it at random sites. It then tried 16 changes to the lowest. Another learned potential relaxed 96 more starts. DFT relaxed 5 of the proposed structures.", "known_errors": ["Against 9 binding energies of H, O and small molecules on Ru, Rh and Ir, derived from measurements, the mean absolute error was 0.33 eV (29% of the mean size) in rev-vdW-DF2, 0.49 (43%) in r²SCAN+rVV10, 0.33 (29%) in optB88-vdW and 0.29 (25%) in RPBE. In rev-vdW-DF2, all of them were too strong. RPBE's error is mostly that of NH₃ and two alkanes, which it binds too weakly or not at all. In rev-vdW-DF2, 7 differences between them of over 0.2 eV (0.61 on average) were 25% off, and 100% had the right sign. So rev-vdW-DF2 missed our pass mark (0.2 eV and 25%, with differences under 50% off and 85% right in sign). Trends between faces are barely tested. No measured case had a halogen, a precursor or a large ligand, or was on Mo or a compound.", "A random 75 early fragments were searched again, about three times as hard and from another seed. In rev-vdW-DF2 that found a state over 0.1 eV lower (3% of a mean formation energy) in 6 of them, by at most 0.8 eV. The larger ones among them had had about 50 to 65 starts on PET-MAD, where later ones have 112."], "formation_energy_eV": {"reaction": "CH4(g) + NH3(g) → CH2N* + 2.5 H2(g)", "rev-vdW-DF2": 0.25, "r²SCAN+rVV10": 0.39, "optB88-vdW": 0.25, "RPBE": 1.14, "range": "0.89 eV, 175% of their mean size (0.14 eV without RPBE)", "signs": "agree"}, "in_rev-vdW-DF2": {"bonded": "C to 1 Mo; N to 4 Mo", "bonds_to_the_slab_Å": {"C1–Mo(s)": [2.24], "N4–Mo(s)": [2.07, 2.12, 2.21, 2.26]}, "own_bonds_Å": {"C1–H2": 1.1, "C1–H3": 1.1, "C1–N4": 1.4}, "bader_charge_e": -1.13, "bader_charges_e": {"C1": 0.13, "H2": 0.01, "H3": 0.03, "N4": -1.3}, "work_function_eV": {"clean": 4.27, "with_it": 4.17}, "d_band_centre_of_the_bonded_atoms_when_clean_eV": -0.17, "largest_move_of_a_slab_atom_Å": 0.2, "wavenumbers_cm-1": "168 272 383 399 441 574 812 1082 1133 1401 2936 3020", "poses_and_their_eV_above_it_on_the_structures_mesh": [["C to 1 Mo; N to 4 Mo", 0.0], ["C to 2 Mo; N to 2 Mo", 0.25], ["C to 2 Mo; N to 2 Mo", 0.26], ["C to 2 Mo; N to 3 Mo", 0.39]], "structure_Å": "C1 0.00 0.00 1.70; H2 1.02 -0.11 2.09; H3 -0.77 0.20 2.46; N4 -0.14 0.69 0.49; Mo(s) -0.65 -1.42 0.09; Mo(s) 0.93 0.49 -1.34; Mo(s) -1.79 1.03 -0.70; Mo(s) 0.12 2.88 0.00"}, "run_times": ["a search for a fragment's poses with the learned potential PET-MAD (88 atoms): 178 s on 16 vCPUs (Intel Xeon).", "relaxations with a learned potential, and not DFT (88 atoms): 14 s on one shared H100.", "rev-vdW-DF2 relaxation of a slab, 6 runs (84 to 88 atoms): 71 to 458 s each on 16 vCPUs (AMD EPYC, Intel Xeon).", "rev-vdW-DF2 single point on a slab, with a search for lower electronic states, 3 runs (84 to 88 atoms): 55 to 929 s each on 16 vCPUs (AMD EPYC, Intel Xeon).", "r²SCAN+rVV10 single point on a slab, with a search for lower electronic states, 2 runs (84 to 88 atoms): 183 to 287 s each on 16 vCPUs (AMD EPYC).", "optB88-vdW single point on a slab, with a search for lower electronic states, 2 runs (84 to 88 atoms): 66 to 81 s each on 16 vCPUs (AMD EPYC, Intel Xeon).", "RPBE single point on a slab, with a search for lower electronic states, 2 runs (84 to 88 atoms): 76 to 168 s each on 16 vCPUs (AMD EPYC, Intel Xeon).", "rev-vdW-DF2 force constants of an adsorbate by finite differences in the DFT code (88 atoms): 619 s on 16 vCPUs (AMD EPYC)."]}